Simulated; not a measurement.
{"formula": "YOs2", "space_group": "P6_3/mmc", "property": "surface energy and work function", "of": {"face": "(1 0 -1 1)", "termination": "half a plane of Os, with YOs at 0.39 Å beneath it as cut"}, "method": {"name": "r²SCAN on a slab", "program": "dft", "known_error": "In our r²SCAN tests, work functions were 0.2 eV too low on average and up to 0.7 (37 faces of 16 crystals), and five elements' mean surface energies within 21% of measurement; compounds' are untested."}, "notes": ["The surface stress is rough: in our test on one face of a metal, it went from 0.8 to 1.9 N/m with the mesh and the thickness.", "The cut leaves half of one plane on each side, and a face that ends in a whole plane can have very different values.", "The slab is bare and stoichiometric. A learned potential (PET-OMat) chose its cut and starting positions, from which r²SCAN relaxed it. A reconstruction may have been missed, and no other thickness was tried.", "The values leave out spin–orbit coupling."], "caution": "The crystal's structure or ground state is in some doubt; see the notes after the results.", "values": {"surface_energy_J_per_m2": 2.27, "work_function_eV": 3.27, "tensile_surface_stress_averaged_over_directions_N_per_m": 2.9, "outer_atoms_move_out_from_slab_middle_A": {"Os": -0.34}}, "structure": {"cell": {"a": 5.27, "c": 8.915}, "sites": [["Y", "4f", "1/3", "2/3", 0.0657], ["Os", "2a", 0, 0, 0], ["Os", "6h", 0.8289, 0.6578, 0.25]], "relaxed_in": "r²SCAN", "starting_structure": "a calculated one from the Materials Project", "slab": {"atoms": 72, "thickness_A": 12.2, "surface_cell": {"a": 10.36, "b": 10.54, "gamma": 104.7}}}, "ground_state": {"method": "r²SCAN", "program": "dft", "energy_above_hull_meV_per_atom": 0, "magnetic_order": "none"}, "notes_on_the_results": {"notes": ["The cut breaks 32.2 Y–Os (3.10 to 3.11 Å), 17.1 Os–Os (2.70 to 2.72 Å) and 9.5 Y–Y (3.26 to 3.29 Å) bonds per nm², for the two new faces together.", "Another cut of this face gives 2.31 J/m², as the mean of its two sides.", "The remaining notes are on the crystal's structure and ground state.", "Learned potentials relaxed some other structures of this formula and put them higher, and DFT didn't calculate them, so one may still be lower."]}, "run_times": {"this_property": ["The learned potential PET-OMat, first guess at the structure, which DFT may not use (12 atoms): 13 s on 4 vCPUs (Intel Xeon).", "The learned potential PET-OMat, screening and relaxations of candidate slabs, 4 runs (at most 112 atoms): from 40 s (1 face) to 3.2 min (12 faces) on 16 vCPUs (AMD EPYC), summing to 6.4 min.", "r²SCAN relaxation in a fixed cell, 5 runs (cell with vacuum): from 43 s (24 atoms, 49 k-points, 6 steps) to 6.1 min (72 atoms, 16 k-points, 9 steps) on 16 vCPUs (Intel Xeon), summing to 15 min.", "r²SCAN single point, 10 runs: from 13 s (12 atoms, 968 k-points) to 5.4 min (72 atoms, 36 k-points, cell with vacuum) on 16 vCPUs (Intel Xeon), summing to 21 min.", "Together these used 11 vCPU-hours.", "These runs were for 5 cuts of its faces together."]}}